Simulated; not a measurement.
{"formula": "C12H12ClN3O5", "space_group": "P-1", "property": "electric field gradients and quadrupole couplings", "method": {"name": "r²SCAN+rVV10", "program": "dft", "known_error": "In our tests on 74 crystals, 83 quadrupole couplings of various elements lay typically 10% from the measured ones, and within 25% four times in five, though small ones can be far off."}, "notes": ["The gradients are for atoms at rest. Vzz is the tensor's principal value of largest size. A coupling is the size of eQVzz/h, for the isotope's tabulated quadrupole moment Q (Stone, IAEA, INDC(NDS)-0833, 2021). A site's number counts its element's sites in the structure's order.", "Our tests had no ²H, and no ¹⁴N in a molecule. Where water or a CH₃, NH₃ or NH₄ group turns, a measured coupling is an average, and can be far smaller.", "The remaining notes are on the crystal's structure and ground state.", "In a crystal of molecules, the gap in r²SCAN+rVV10 was typically 35 to 45% narrower than by G₀W₀ in our tests."], "caution": "Some of these results are doubtful; see the notes after them.", "structure": {"cell": {"a": 8.903, "b": 9.331, "c": 9.528, "alpha": 63.25, "beta": 66.69, "gamma": 86.06}, "sites": [["C", "2i", 0.0259, 0.0325, 0.2626], ["C", "2i", 0.0389, 0.8262, 0.8054], ["C", "2i", 0.0427, 0.5021, 0.3128], ["C", "2i", 0.0711, 0.0947, 0.5771], ["C", "2i", 0.1355, 0.4826, 0.6306], ["C", "2i", 0.1761, 0.6383, 0.1787], ["C", "2i", 0.2005, 0.8149, 0.71], ["C", "2i", 0.2327, 0.0809, 0.4816], ["C", "2i", 0.297, 0.9398, 0.5486], ["C", "2i", 0.3453, 0.323, 0.6767], ["C", "2i", 0.3553, 0.1483, 0.7824], ["C", "2i", 0.349, 0.5888, 0.133], ["H", "2i", 0.0326, 0.2727, 0.0693], ["H", "2i", 0.1217, 0.7597, 0.4353], ["H", "2i", 0.1499, 0.0178, 0.1906], ["H", "2i", 0.3066, 0.0691, 0.7499], ["H", "2i", 0.2866, 0.1093, 0.9194], ["H", "2i", 0.3053, 0.1796, 0.3569], ["H", "2i", 0.359, 0.501, 0.0847], ["H", "2i", 0.3782, 0.5346, 0.2452], ["H", "2i", 0.406, 0.3619, 0.5387], ["H", "2i", 0.3966, 0.4039, 0.7057], ["H", "2i", 0.4205, 0.9241, 0.4773], ["H", "2i", 0.484, 0.1328, 0.76], ["O", "2i", 0.1519, 0.7781, 0.1138], ["O", "2i", 0.1702, 0.3402, 0.7219], ["O", "2i", 0.1821, 0.5516, 0.9105], ["O", "2i", 0.2407, 0.5964, 0.5093], ["O", "2i", 0.4215, 0.6714, 0.7037], ["N", "2i", 0.0026, 0.235, 0.5121], ["N", "2i", 0.0982, 0.3655, 0.3823], ["N", "2i", 0.2727, 0.67, 0.7792], ["Cl", "2i", 0.5005, 0.7597, 0.9721]], "relaxed_in": "r²SCAN+rVV10", "starting_structure": "a measured one from the Crystallography Open Database"}, "values": {"sites": {"C1": {"Vzz_1e21_V_per_m2": 2.44, "asymmetry": 0.26}, "C2": {"Vzz_1e21_V_per_m2": 3.52, "asymmetry": 0.28}, "C3": {"Vzz_1e21_V_per_m2": -0.84, "asymmetry": 0.48}, "C4": {"Vzz_1e21_V_per_m2": -3.2, "asymmetry": 0.31}, "C5": {"Vzz_1e21_V_per_m2": 2.94, "asymmetry": 0.83}, "C6": {"Vzz_1e21_V_per_m2": 4.38, "asymmetry": 0.09}, "C7": {"Vzz_1e21_V_per_m2": -2.79, "asymmetry": 0.84}, "C8": {"Vzz_1e21_V_per_m2": 2.64, "asymmetry": 0.39}, "C9": {"Vzz_1e21_V_per_m2": 3.35, "asymmetry": 0.24}, "C10": {"Vzz_1e21_V_per_m2": 5.4, "asymmetry": 0.06}, "C11": {"Vzz_1e21_V_per_m2": 0.73, "asymmetry": 0.36}, "C12": {"Vzz_1e21_V_per_m2": 4.61, "asymmetry": 0.17}, "H1": {"Vzz_1e21_V_per_m2": 2.81, "asymmetry": 0.05, "isotope": "2H", "quadrupole_coupling_size_MHz": 0.194, "highest_NQR_line_MHz": 0.148}, "H2": {"Vzz_1e21_V_per_m2": 2.96, "asymmetry": 0.16, "isotope": "2H", "quadrupole_coupling_size_MHz": 0.205, "highest_NQR_line_MHz": 0.162}, "H3": {"Vzz_1e21_V_per_m2": 2.86, "asymmetry": 0.09, "isotope": "2H", "quadrupole_coupling_size_MHz": 0.198, "highest_NQR_line_MHz": 0.153}, "H4": {"Vzz_1e21_V_per_m2": 2.84, "asymmetry": 0.02, "isotope": "2H", "quadrupole_coupling_size_MHz": 0.197, "highest_NQR_line_MHz": 0.148}, "H5": {"Vzz_1e21_V_per_m2": 2.92, "asymmetry": 0.03, "isotope": "2H", "quadrupole_coupling_size_MHz": 0.202, "highest_NQR_line_MHz": 0.153}, "H6": {"Vzz_1e21_V_per_m2": 2.83, "asymmetry": 0.06, "isotope": "2H", "quadrupole_coupling_size_MHz": 0.196, "highest_NQR_line_MHz": 0.15}, "H7": {"Vzz_1e21_V_per_m2": 2.69, "asymmetry": 0.08, "isotope": "2H", "quadrupole_coupling_size_MHz": 0.186, "highest_NQR_line_MHz": 0.143}, "H8": {"Vzz_1e21_V_per_m2": 2.76, "asymmetry": 0.08, "isotope": "2H", "quadrupole_coupling_size_MHz": 0.191, "highest_NQR_line_MHz": 0.147}, "H9": {"Vzz_1e21_V_per_m2": 2.7, "asymmetry": 0.08, "isotope": "2H", "quadrupole_coupling_size_MHz": 0.186, "highest_NQR_line_MHz": 0.143}, "H10": {"Vzz_1e21_V_per_m2": 2.68, "asymmetry": 0.09, "isotope": "2H", "quadrupole_coupling_size_MHz": 0.185, "highest_NQR_line_MHz": 0.143}, "H11": {"Vzz_1e21_V_per_m2": 2.87, "asymmetry": 0.03, "isotope": "2H", "quadrupole_coupling_size_MHz": 0.198, "highest_NQR_line_MHz": 0.15}, "H12": {"Vzz_1e21_V_per_m2": 2.84, "asymmetry": 0.02, "isotope": "2H", "quadrupole_coupling_size_MHz": 0.197, "highest_NQR_line_MHz": 0.148}, "O1": {"Vzz_1e21_V_per_m2": -18.8, "asymmetry": 0.34, "isotope": "17O", "quadrupole_coupling_size_MHz": 11.7, "highest_NQR_line_MHz": 3.42}, "O2": {"Vzz_1e21_V_per_m2": 14.9, "asymmetry": 0.2, "isotope": "17O", "quadrupole_coupling_size_MHz": 9.2, "highest_NQR_line_MHz": 2.74}, "O3": {"Vzz_1e21_V_per_m2": -22.3, "asymmetry": 0.68, "isotope": "17O", "quadrupole_coupling_size_MHz": 13.8, "highest_NQR_line_MHz": 3.85}, "O4": {"Vzz_1e21_V_per_m2": -14.2, "asymmetry": 0.21, "isotope": "17O", "quadrupole_coupling_size_MHz": 8.81, "highest_NQR_line_MHz": 2.62}, "O5": {"Vzz_1e21_V_per_m2": -21.8, "asymmetry": 0.72, "isotope": "17O", "quadrupole_coupling_size_MHz": 13.5, "highest_NQR_line_MHz": 3.75}, "N1": {"Vzz_1e21_V_per_m2": -6.55, "asymmetry": 0.83, "isotope": "14N", "quadrupole_coupling_size_MHz": 3.24, "highest_NQR_line_MHz": 3.1}, "N2": {"Vzz_1e21_V_per_m2": -12.7, "asymmetry": 0.1, "isotope": "14N", "quadrupole_coupling_size_MHz": 6.26, "highest_NQR_line_MHz": 4.86}, "N3": {"Vzz_1e21_V_per_m2": -2.4, "asymmetry": 0.17, "isotope": "14N", "quadrupole_coupling_size_MHz": 1.19, "highest_NQR_line_MHz": 0.942}, "Cl": {"Vzz_1e21_V_per_m2": 36.1, "asymmetry": 0.01, "Vzz_axis": "towards a neighbouring C", "isotope": "35Cl", "quadrupole_coupling_size_MHz": 71.4, "highest_NQR_line_MHz": 35.7}}}, "ground_state": {"method": "r²SCAN+rVV10", "program": "dft", "energy_above_hull_meV_per_atom": 390, "magnetic_order": "none"}, "notes_on_the_results": {"notes": ["By Löwdin's projections, Cl's p orbital along the axis of Vzz holds 1.29 electrons, and the two across it 1.96 each on average. These counts move charge from anions to cations, so they compare only between sites with like neighbours, and to about 0.03 electron. In our tests such counts followed large changes of a gradient, but not always those of about 10%.", "Where the asymmetry is near 1, Vzz's sign and axis say little."]}, "run_times": {"this_property": ["r²SCAN+rVV10 single point with electric field gradients (66 atoms, 64 k-points): 38 s on 16 vCPUs (Intel Xeon).", "r²SCAN+rVV10 single point (66 atoms, 64 k-points): 55 s on 16 vCPUs (Intel Xeon).", "Together these used 25 vCPU-minutes."]}}